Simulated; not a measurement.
{"property": "capture of carriers at a defect's level", "host": "3C-SiC", "formula": "SiC", "space_group": "F-43m", "defect": "Mn on a site of Si", "symbol": "Mn_Si", "level": "(0/-1)", "series": ["Capture at the levels of Mn_Si in 3C-SiC", "Capture at the (0/-1) level of Mn_Si in 3C-SiC, alone and with a neighbouring defect", "Capture at the (0/-1) level of defects on a site of Si in 3C-SiC", "Capture at the (0/-1) level of Mn on a group-IV site, in several hosts"], "method": "Every value is calculated by DFT, and not measured, in our plane-wave PAW DFT code. Each is under its method's name: the screened hybrid HSE06; DD-r²SCAN, which is r²SCAN with a share of 1/ε∞ = 0.153 of unscreened exact exchange; the middle-range hybrid HISS; or plain r²SCAN, whose gap is too narrow. The cell has 216 sites, on r²SCAN's lattice, with a shifted 2×2×2 k-mesh and smooth cutoffs centred on 390 eV (HSE06 and HISS) and 480 eV (DD-r²SCAN and r²SCAN). Each charge's start came from a search of many sites, shapes and spins in r²SCAN and HSE06. HSE06 relaxed those starts. To find two states that a downhill path joins, one charge's structure is then given the other charge and relaxed. Each method relaxed both states at those spins, and followed each along the line through the minima, with closed shells kept unpolarised. Lower electronic states were searched for at both minima's structures, and not at the other points. The points take a looser SCF tolerance than the default, which moved a test's energy by under 0.2 meV. Where the carrier leaves its orbital on the defect, the difference of the two curves is extended as a straight line. Levels have Kumagai and Oba's correction (Phys. Rev. B 89, 195205), and count from that method's own band edges. The ions beyond the cell are added, as a second vibration that a point charge displaces, to the relaxation energies, Huang–Rhys factors, light, barriers and cross-sections. Cross-sections follow Alkauskas, Yan and Van de Walle (Phys. Rev. B 90, 075202), on each method's anharmonic curves. All take HSE06's electron–phonon coupling with the bands within 26 meV of the edge, uncorrected for the cell's charge, and a point charge's Sommerfeld factor at HSE06's harmonic mean mass. That analysis is by our own code. There is no spin–orbit coupling, dispersion term, vibrational entropy or narrowing of the gap by vibrations.", "lab_check": {"result": "This kind missed most of the marks that were set before it was compared with measurements. Only its levels passed. The figures are HSE06's, mostly for Si, Ge and GaN, and no gate oxide or silicon nitride was checked.", "levels": "Passed in HSE06 and DD-r²SCAN, and missed in the other two. 55 of 57 were found, and missed by 0.13 eV on average (10% of the gap), and by up to 0.67. DD-r²SCAN's missed by 0.13, HISS's by 0.18 and r²SCAN's by 0.28. Differences within a host missed by 0.14 eV, which is 90% of their mean size, though those over 0.2 eV had the right sign in 93% of pairs. The only three in oxides (Ga₂O₃ and ZnO) were all about 0.4 eV too shallow (34 to 71% of their depth). HSE06's gaps of GaN and AlN are 8% too narrow, and the other hybrids' 5 to 16% too wide. Oxides' gaps may be further off.", "relaxation_energies": "Missed. 20 were too large by 0.17 eV on average (53% of the measured mean), as an offset and not a factor, and the other hybrids' were larger still. In GaN about 0.07 eV of that comes from how the measured ones are defined. Changes within a host were good to 28%, and those over 0.1 eV had the right sign in 96% of pairs. Ten phonon energies were 37% too low, largely as they leave out the ions beyond the cell.", "light": "Missed. All 16 energies were too low, by 0.45 eV on average (17%; DD-r²SCAN's missed by 12% and HISS's by 11%) and by up to 1.3 in ZnO, though changes over 0.2 eV within a host all had the right sign. Ten widths in GaN were within 11% on average, but their order was unreliable.", "cross_sections": "Missed badly. 30 of 44 got a value. The 16 that release under three times their relaxation energy were off by a median factor of 10, and by up to 10⁵. The other 14 were off by a median factor of about 6,000, and by up to 10¹⁰ or more, nearly all too low, as were all 7 at attractive centres.", "barriers": "Missed. The cross-sections' own had a value for only 11, which missed by 0.02 eV on average, or as much as their size. Of the 16 classical barriers on the curves, 8 were under 0.1 eV, and the rest were 0.12 to 2.3 eV. So a high barrier or a small cross-section here doesn't show that the real capture is slow."}, "known_error": "A random sample, of 69 levels of 25 defects, was repeated in HSE06 in a cell about twice as large, at one k-point. In gaps over 2 eV the levels moved by 0.3% of the gap on average, the relaxation energies by 1.5% of their mean and the barriers by 5% of theirs. In narrower gaps those were 1.3%, 7% and 27%, the last mostly in a few cases. Cross-sections typically moved under twofold, but at worst by over 10⁵ (in Ge). By the later, fuller set of those repeats, about one in nine distances between the minima, and one in seven Huang–Rhys factors, moved by 10% or more. Searching 26 crossings in all coordinates changed their barriers by about 20% of their mean, and lowered 5 by over 0.1 eV. In a small cell, VASP's HSE06 repeated 172 sums of the two relaxation energies to 0.3% of their mean in the wider gaps, and to 0.5% in the narrower. In one more it ended in another electronic state, and was 55% higher. A barrier that rests on an extended curve is rough. Searching 47 defects again, with three times the random moves, found a state that was over 0.1 eV lower at 5 of their 154 stable charges (3%), all in oxides.", "definitions": "Q is the mass-weighted distance along the straight line from the higher charge's minimum (x = 0) to the lower's (x = 1). A charge's relaxation energy is its energy at the other's structure above its own minimum. Its phonon energy is from the cell's curvature along Q about that minimum, and its Huang–Rhys factor counts the phonons in its relaxation. A barrier on the curves is the least classical energy at which the two states meet, with the carrier at its band's edge. Tunnelling or a crossing off the line can make a real activation energy far lower, and a repulsive centre's field adds to it. Marcus's is (released − λ)²/4λ, for the mean relaxation energy λ, where the two are within twofold. A capture is inverted if it releases more than the final charge's relaxation energy. Light's energies are vertical ones, between the level and that band's edge. They're given where they lie in the gap and both charges keep the carrier on the defect, and don't show that it glows. A width is at half height, for a Gaussian. It takes one vibration along the line for all those in the cell, and so is narrower than they would give wherever soft and stiff ones both take part. A cross-section is for direct capture by many phonons alone, into one final structure, and is the coefficient over √(3kT/m), with the density-of-states mass. It leaves out capture through excited or hydrogen-like states, other vibrations, Auger capture and light, so a real one can be far larger. The carrier is taken to be in its band, though many oxides trap holes by themselves. A host's atom between the sites, with an empty site beside it, has sometimes just swung aside by about 1 Å, with its bonds whole. A small v is a vacancy.", "notes_with_values_in_HSE06_unless_they_name_another_method": ["Some of these results are doubtful; see the notes after them."], "band_gap_eV": {"HSE06": 2.23, "DD-r²SCAN": 2.6, "HISS": 2.75, "r²SCAN": 1.72}, "level_above_valence_band_eV": {"HSE06": 1.61, "DD-r²SCAN": 1.76, "HISS": 1.73, "r²SCAN": 1.5}, "distance_between_the_minima_u½Å": {"HSE06": 0.81, "DD-r²SCAN": 0.72, "HISS": 0.95, "r²SCAN": 0.75}, "longest_move_of_an_atom_Å": {"HSE06": 0.07, "DD-r²SCAN": 0.08, "HISS": 0.08, "r²SCAN": 0.06}, "part_of_each_relaxation_energy_from_ions_beyond_the_cell_eV": 0.08, "states": [{"charge": 0, "net_spin_μB": 3, "structure_in_HSE06": "One Mn lies on a 4-fold site of Si, with 4 C at 1.96 to 1.97 Å.", "relaxation_energy_eV": {"HSE06": 0.33, "DD-r²SCAN": 0.32, "HISS": 0.33, "r²SCAN": 0.31}, "phonon_energy_meV": {"HSE06": 58, "DD-r²SCAN": 62, "HISS": 55, "r²SCAN": 59}, "Huang_Rhys_factor": {"HSE06": 5.0, "DD-r²SCAN": 4.5, "HISS": 5.2, "r²SCAN": 4.6}}, {"charge": -1, "net_spin_μB": 4, "structure_in_HSE06": "One Mn lies on a 4-fold site of Si, with 4 C at 2.01 Å.", "relaxation_energy_eV": {"HSE06": 0.37, "DD-r²SCAN": 0.35, "HISS": 0.35, "r²SCAN": 0.33}, "phonon_energy_meV": {"HSE06": 61, "DD-r²SCAN": 67, "HISS": 57, "r²SCAN": 62}, "Huang_Rhys_factor": {"HSE06": 5.4, "DD-r²SCAN": 4.7, "HISS": 5.5, "r²SCAN": 4.7}}], "electron_capture": {"reaction": "Mn_Si(0) + e⁻ → Mn_Si(-1)", "centre": "neutral", "energy_released_eV": {"HSE06": 0.62, "DD-r²SCAN": 0.84, "HISS": 1.02, "r²SCAN": 0.22}, "barrier_rests_on_an_extended_curve_in": "DD-r²SCAN and HISS", "barrier_on_the_curves_eV": {"HSE06": 0.04, "r²SCAN": 0.01}, "Marcus's_barrier_eV": {"HSE06": 0.05, "DD-r²SCAN": 0.19, "HISS": 0.34, "r²SCAN": 0.01}, "emitted_light_eV": {"HSE06": 0.25, "DD-r²SCAN": 0.49, "HISS": 0.67}, "its_width_at_0_K_eV": {"HISS": 0.35}, "absorbed_light_that_frees_the_carrier_eV": {"HSE06": 0.95, "DD-r²SCAN": 1.16, "HISS": 1.35, "r²SCAN": 0.54}, "doubts_on_the_cross_section": "The coupling was taken at a minimum beyond the stretch over which the curves follow one orbital, so it may be another orbital's. The coupling is that of one of several orbitals of nearly the same energy, so the carrier's own may differ.", "direct_multiphonon_cross_section_at_300_K_cm²": {"HSE06": 1.4e-15, "DD-r²SCAN": 1.8e-16, "HISS": 1.9e-17, "r²SCAN": 1.5e-15}, "its_range_among_the_hybrids_in_decades": 1.9, "in_HSE06": {"coupling_eV_per_u½Å": 0.039, "coupling_taken_at": "Mn_Si(-1)", "Sommerfeld_factor_at_300_K": 1.0, "coefficient_at_300_K_cm³_per_s": 2.9e-08, "cross_section_cm²": {"150 K": 1.8e-15, "450 K": 1.3e-15}, "its_activation_energy_near_300_K_eV": -0.01}}, "hole_capture": {"reaction": "Mn_Si(-1) + h⁺ → Mn_Si(0)", "centre": "attractive", "energy_released_eV": {"HSE06": 1.61, "DD-r²SCAN": 1.76, "HISS": 1.73, "r²SCAN": 1.5}, "barrier_rests_on_an_extended_curve_in": "HSE06, DD-r²SCAN, HISS and r²SCAN", "Marcus's_barrier_eV": {"HSE06": 1.12, "DD-r²SCAN": 1.52, "HISS": 1.43, "r²SCAN": 1.08}, "emitted_light_eV": {"HSE06": 1.28, "DD-r²SCAN": 1.44, "HISS": 1.41, "r²SCAN": 1.19}, "its_width_at_0_K_eV": {"DD-r²SCAN": 0.36, "r²SCAN": 0.36}, "absorbed_light_that_frees_the_carrier_eV": {"HSE06": 1.98, "DD-r²SCAN": 2.11, "HISS": 2.09}, "doubts_on_the_cross_section": "In HSE06 the capture releases over three times its relaxation energy, where one vibration gives far too little, and other routes usually take over. The coupling was taken at a minimum beyond the stretch over which the curves follow one orbital, so it may be another orbital's. The coupling is that of one of several orbitals of nearly the same energy, so the carrier's own may differ. An attractive centre often captures much faster through its hydrogen-like states.", "direct_multiphonon_cross_section_at_300_K_cm²": {"HSE06": 6.4e-21, "DD-r²SCAN": 2.3e-22, "HISS": 4.5e-22, "r²SCAN": 1.5e-20}, "its_range_among_the_hybrids_in_decades": 1.4, "in_HSE06": {"coupling_eV_per_u½Å": 0.026, "coupling_taken_at": "Mn_Si(-1)", "Sommerfeld_factor_at_300_K": 11.0, "coefficient_at_300_K_cm³_per_s": 5.7e-14, "cross_section_cm²": {"150 K": 6.3e-21, "450 K": 1.4e-20}, "its_activation_energy_near_300_K_eV": 0.03}}, "agreement_between_methods": {"the_level_lies": {"in the gap's upper half": "HSE06, DD-r²SCAN, HISS and r²SCAN"}, "the_lower_barrier_on_the_curves_is": {"the electron's": "HSE06, DD-r²SCAN, HISS and r²SCAN"}, "the_electron's_capture_is": {"inverted": "HSE06, DD-r²SCAN and HISS", "not inverted": "r²SCAN"}, "the_hole's_capture_is": {"inverted": "HSE06, DD-r²SCAN, HISS and r²SCAN"}, "range_of_λ_among_the_hybrids_as_percent_of_its_mean": 5}, "atoms_in_HSE06": {"orbital_that_takes_the_carrier": "By Löwdin's projections at x = 0.5 and one k-point, which can make like atoms differ, it has 28% on Mn1 (mostly d), 12% on C1 (mostly p), 12% on C2 (mostly p), 11% on C4 (mostly p) and 11% on C3 (mostly p), and 3% on the half of the atoms that is furthest from the defect.", "bonds_and_near_distances_that_change_most_Å_from_0_to_-1": ["C1–Mn1 1.965 → 2.014", "C2–Mn1 1.965 → 2.014", "C3–Mn1 1.965 → 2.014", "C4–Mn1 1.965 → 2.014", "C2–Si1 1.900 → 1.856", "Si2–C1 1.900 → 1.856"], "columns": "atom | place at x = 0, in Å from the defect's middle | move to x = 1, in Å | moments at x = 0 and 1, in μB | Bader charges likewise", "nearest_atoms": ["Mn1 | 0.00 0.00 0.00 | 0.00 0.00 0.00 | 3.12 3.61 | 1.29 1.26", "C1 | -1.11 -1.17 1.11 | -0.01 -0.01 0.07 | -0.06 0.00 | -2.48 -2.63", "C2 | -1.11 1.17 -1.11 | -0.01 0.01 -0.07 | -0.06 0.00 | -2.48 -2.63", "C3 | 1.11 1.17 1.11 | 0.01 0.01 0.07 | -0.06 0.00 | -2.48 -2.63", "C4 | 1.11 -1.17 -1.11 | 0.01 -0.01 -0.07 | -0.05 0.00 | -2.48 -2.63", "Si1 | -2.17 0.00 -2.17 | 0.01 0.01 -0.02 | 0.01 0.02 | 2.84 2.85", "Si2 | -2.17 0.00 2.17 | 0.01 -0.01 0.02 | 0.01 0.02 | 2.84 2.85"]}, "curves_in_HSE06": {"columns": "x | Q in u½Å | the cell's energy in eV above its own minimum, of Mn_Si(0) | of Mn_Si(-1). Brackets mark a point that the curve leaves out, as one charge's electrons are changing their state there or before it, and a dash one that wasn't obtained.", "points": ["-3.14 | -2.54 | 2.600 | –", "-2.31 | -1.87 | 1.401 | –", "-1.52 | -1.23 | 0.602 | (1.444)", "-0.74 | -0.60 | 0.141 | 0.872", "0.00 | 0.00 | 0.000 | 0.292", "0.25 | 0.20 | 0.016 | 0.165", "0.50 | 0.40 | 0.064 | 0.073", "0.75 | 0.61 | 0.145 | 0.018", "1.00 | 0.81 | (0.251) | 0.000", "2.42 | 1.95 | – | 0.603", "3.16 | 2.55 | – | 1.403", "3.92 | 3.17 | – | 2.603"]}, "host_crystal": {"primitive_cell_Å": ["2.1783 -2.1783 0.0000", "-2.1783 0.0000 -2.1783", "2.1783 2.1783 0.0000"], "supercell_matrix": [[-3, 0, 3], [-3, 0, -3], [-3, -6, -3]], "nearest_image_Å": 13.1, "means_over_directions_in_r²SCAN": {"optical_permittivity": 6.55, "static_permittivity": 9.86, "mean_longitudinal_optical_phonon_meV": 121}, "masses_of_one_band_and_valley_in_HSE06": {"electron": {"density_of_states": 0.32, "harmonic_mean": 0.28}, "hole": {"density_of_states": 1.7, "harmonic_mean": 0.46}}}, "notes_on_the_results": {"notes_with_values_in_HSE06_unless_they_name_another_method": ["In HSE06 and HISS the carrier changes its orbital on the defect between the minima. The curves keep to one orbital, so barriers beyond that change are less sure."]}, "run_times": ["HSE06 relaxation and search for lower electronic states in our DFT code, 3 runs (216 atoms): 60 to 87 s each on one H100.", "HSE06 in our DFT code: both charges' relaxations, the points of both curves, and the searches for lower electronic states (216 atoms): 531 s on one H100.", "HSE06 relaxation of the perfect supercell, and band edges in the primitive cell, in our DFT code (216 atoms): 14 s on one H200.", "HSE06 electron–phonon couplings with the band edges in our DFT code (216 atoms): 112 s on one H100.", "DD-r²SCAN in our DFT code: both charges' relaxations, the points of both curves, and the searches for lower electronic states (216 atoms): 842 s on one H100.", "DD-r²SCAN relaxation of the perfect supercell, and band edges in the primitive cell, in our DFT code (216 atoms): 14 s on one H200.", "HISS in our DFT code: both charges' relaxations, the points of both curves, and the searches for lower electronic states (216 atoms): 789 s on one H100.", "HISS relaxation of the perfect supercell, and band edges in the primitive cell, in our DFT code (216 atoms): 27 s on one H200.", "r²SCAN in our DFT code: both charges' relaxations, the points of both curves, and the searches for lower electronic states (216 atoms): 1,993 s on 32 vCPUs (AMD EPYC 9755).", "r²SCAN relaxation of the perfect supercell, and band edges in the primitive cell, in our DFT code (216 atoms): 96 s on 32 vCPUs (Intel Xeon)."]}